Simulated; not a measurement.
{"formula": "Gd2VO4(PO4)", "space_group": "I-4m2", "property": "electric field gradients and quadrupole couplings", "method": {"name": "r²SCAN", "program": "dft", "known_error": "In our tests on 74 crystals, none a known magnet or with a U, 83 quadrupole couplings lay typically 10% from the measured ones, but small ones can be far off, and in four salts with nearly degenerate d orbitals Fe's Mössbauer splittings were mostly 1.6 to 3 times too large."}, "notes": ["The gradients are for atoms at rest. Vzz is the tensor's principal value of largest size. A coupling is the size of eQVzz/h, for the isotope's tabulated quadrupole moment Q (Stone, IAEA, INDC(NDS)-0833, 2021). A site's number counts its element's sites in the structure's order.", "Spin–orbit coupling is left out, which can move the gradients at and beside Gd. In our tests it moved some heavy elements' by next to nothing, and Bi's in Bi₂Se₃ by over half.", "The gradient at Gd1 and Gd2 is less sure than the known error says: in our tests on three metals, Gd's was 0.4 to 1.6 times the measured one.", "The gradients are those of the magnetic state, whose order, uneven filling of the orbitals or slight distortion can give a site a gradient or an asymmetry that the structure's symmetry forbids. Where it makes a site's atoms differ, the largest is given. An NQR line leaves out the hyperfine field of that order, which would split it.", "The remaining notes are on the crystal's structure and ground state.", "In a wide-gap oxide of Ti, V, Nb, Ta, Mo or W, the gap in r²SCAN is typically 0 to 15% below the measured edge of absorption, by our tests.", "r²SCAN can choose the wrong magnetic order, or give one to a crystal that really has none."], "caution": "The crystal's structure or ground state is in some doubt; see the notes after the results.", "values": {"sites": {"Gd1": {"Vzz_1e21_V_per_m2": -6.39, "asymmetry": 0.0, "isotope": "155Gd", "quadrupole_coupling_size_MHz": 196, "highest_NQR_line_MHz": 98.2}, "Gd2": {"Vzz_1e21_V_per_m2": 4.08, "asymmetry": 0.0, "isotope": "155Gd", "quadrupole_coupling_size_MHz": 125, "highest_NQR_line_MHz": 62.7}, "V": {"Vzz_1e21_V_per_m2": -4.85, "asymmetry": 0.0, "Vzz_axis": "along c", "isotope": "51V", "quadrupole_coupling_size_MHz": 6.1, "highest_NQR_line_MHz": 1.31}, "P": {"Vzz_1e21_V_per_m2": -0.79, "asymmetry": 0.0}, "O1": {"Vzz_1e21_V_per_m2": 2.01, "asymmetry": 0.73, "isotope": "17O", "quadrupole_coupling_size_MHz": 1.24, "highest_NQR_line_MHz": 0.344}, "O2": {"Vzz_1e21_V_per_m2": 8.99, "asymmetry": 0.13, "isotope": "17O", "quadrupole_coupling_size_MHz": 5.56, "highest_NQR_line_MHz": 1.66}}}, "structure": {"cell": {"a": 7.114, "c": 6.219}, "sites": [["Gd", "2a", 0, 0, 0], ["Gd", "2c", 0, 0.5, 0.25], ["V", "2b", 0, 0, 0.5], ["P", "2d", 0, 0.5, 0.75], ["O", "8i", 0.183, 0, 0.6762], ["O", "8i", 0.329, 0, 0.096]], "relaxed_in": "r²SCAN", "starting_structure": "a calculated one, made by putting other elements into a structure from the Materials Project or the Crystallography Open Database and relaxing it with the learned potential PET-OMat"}, "ground_state": {"method": "r²SCAN", "program": "dft", "energy_above_hull_meV_per_atom": 6, "magnetic_order": "ferrimagnetic", "kind_of_order_is_decided_in_this_method": false}, "notes_on_the_results": {"notes": ["By Löwdin's projections, V's d orbitals hold 3.26 electrons, and dxy + dx²−y² − (dxz + dyz)/2 − dz² is −0.03, with z along the axis of Vzz. These counts move charge from anions to cations, so they compare only between sites with like neighbours, and to about 0.03 electron. A positive imbalance makes Vzz more positive, but uneven p orbitals, which aren't counted, often outweigh it.", "The remaining notes are on the crystal's structure and ground state.", "The magnetic order is undecided, since the lowest states are too close to rank with confidence. Its opposed Gd moments are equal, as in an antiferromagnet, and it counts as ferrimagnetic only because no symmetry relates their sites."]}, "run_times": {"this_property": ["r²SCAN single point with electric field gradients (12 atoms, 256 k-points, spin-polarised): 80 s on 4 vCPUs (Intel Xeon).", "r²SCAN single point (12 atoms, 256 k-points, spin-polarised): 91 s on 4 vCPUs (Intel Xeon).", "Together these used 11 vCPU-minutes."]}}